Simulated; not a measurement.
{"formula": "Ba5Al5Bi", "space_group": "P-6m2", "property": "Bader charges", "method": {"name": "r²SCAN, with Bader's analysis of the density", "program": "our DFT code", "known_error": "In our tests on over 100 crystals, our DFT code's and VASP's mean charges of an element differed by 0.01 e in the median, and by about 0.3 e at most, in perchlorates, where our DFT code's match a calculation with all the electrons."}, "notes": ["Sites are numbered by element in the order of the structure's list, and are given only where an element's atoms differ by 0.05 e or more.", "A Bader charge is not an oxidation state: in a salt it's usually smaller, and in an alloy it also counts how the atoms share the space.", "Our own script averages the atoms' charges, and gives any maximum of the density on a bond between two like atoms of a non-metal or metalloid to those atoms.", "Electrons between the atoms, as in an electride, count as an atom's unless the density has a maximum there.", "The values leave out spin–orbit coupling."], "caution": "The crystal's structure or ground state is in some doubt; see the notes after the results.", "values": {"mean_charges_e": {"Ba": 1.07, "Al": -0.7, "Bi": -1.88}, "charges_of_unlike_sites_e": {"Ba1": 1.14, "Ba2": 1.03, "Ba3": 1.08, "Al1": -0.93, "Al2": -0.54}, "mean_basin_volumes_Å3": {"Ba": 31.1, "Al": 28.5, "Bi": 62.4}}, "structure": {"cell": {"a": 6.074, "c": 11.286}, "sites": [["Ba", "1a", 0, 0, 0], ["Ba", "2h", "1/3", "2/3", 0.3259], ["Ba", "2i", "2/3", "1/3", 0.2174], ["Al", "2g", 0, 0, 0.3236], ["Al", "3k", 0.8225, 0.1775, 0.5], ["Bi", "1c", "1/3", "2/3", 0]], "relaxed_in": "r²SCAN", "starting_structure": "a calculated one, made by putting other elements into a structure from the Materials Project or the Crystallography Open Database and relaxing it with the learned potential PET-OMat"}, "ground_state": {"method": "r²SCAN", "program": "our DFT code", "energy_above_hull_meV_per_atom": 0, "magnetic_order": "none"}, "notes_on_the_results": {"notes": ["The remaining notes are on the crystal's structure and ground state.", "The ground state's bands, in r²SCAN, touch or overlap only slightly, and that functional can close a real gap."]}, "run_times": {"this_property": ["Our DFT code, r²SCAN single point with Bader charges (11 atoms, 320 k-points): 34 s on 4 vCPUs (AMD EPYC)."]}}